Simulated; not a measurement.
{"formula": "CrMn2Zn", "space_group": "P4/mmm", "property": "orbital make-up of the electronic states", "method": {"name": "r²SCAN, with Löwdin's projections of the states", "program": "our DFT code", "known_error": "In our tests on 61 crystals, our DFT code and VASP agreed within 0.05 eV on a centre and 1 point on a share nine times in ten, but another choice of orbitals often changes a share by 10 to 60% of itself, and typically moves a centre by 0.1 eV, or by 0.3 for an early metal's d and 0.7 for a metal's p."}, "notes": ["Our DFT code projects the states on free atoms' orbitals, made orthogonal by Löwdin's method, and our own script averages over energy, so counts and shares are approximate.", "A shell's centre is the mean energy of the middle 80% of its filled states, over all its element's atoms, and its marks are the means around their 10% and 90% points. Its count includes its share of the bonds, so a formally empty shell has one too.", "In our tests against measurement (in arXiv:1505.05245 and arXiv:2007.11150), r²SCAN put the d states of Zn and Cd 1.6 to 3.2 eV too high.", "Energies are from the Fermi level, and states are counted down to −12 eV, or −17 for Cr 3d and Zn 3d. A shell may have gaps between its marks, so its centre is a mean and needn't be a level. Weight in a distant band can pull a mark far out, and the centre too.", "Densities of states are of both spins, and are converged to about 5%, except beside narrow peaks and in dips. Those at the Fermi level are averaged over about 0.1 eV, so beside a steep edge they take in its tail.", "The rest of the states lies in shells that aren't named, such as most elements' outer s, or in no orbital, as between the atoms. Most metals' empty p shells aren't projected on, so their neighbours' counts and shares take in part of that weight.", "The remaining notes are on the crystal's structure and ground state.", "r²SCAN puts the magnetic metals Cr, Fe and Co too low in energy beside many of their compounds, so one that has been made can seem unstable, most of all where that element is among its competing phases.", "r²SCAN can give a metal moments that are too large, or that the real one lacks, and can choose the wrong order.", "r²SCAN's large moments on Mn made several metals' volumes over 5% too large in our tests."], "structure": {"cell": {"a": 3.029, "c": 6.172}, "sites": [["Cr", "1a", 0, 0, 0], ["Mn", "2h", 0.5, 0.5, 0.2487], ["Zn", "1b", 0, 0, 0.5]], "relaxed_in": "r²SCAN", "starting_structure": "a calculated one from the Alexandria database"}, "values": {"filled_shells": {"Cr 3d": {"electrons_per_atom": 5.1, "centre_eV": -2.75, "lower_mark_eV": -4.1, "upper_mark_eV": -1.3}, "Mn 3d": {"electrons_per_atom": 5.6, "centre_eV": -3.32, "lower_mark_eV": -4.6, "upper_mark_eV": -1.6}, "Zn 3d": {"electrons_per_atom": 9.9, "centre_eV": -7.6, "lower_mark_eV": -7.8, "upper_mark_eV": -7.2}}, "states_at_the_fermi_level_per_eV_per_atom": 0.51, "mean_states_per_eV_per_atom_in_ranges_from_the_fermi_level": {"−1.5 to 0 eV": 0.47, "−0.3 to 0 eV": 0.42, "0 to 0.3 eV": 0.62, "0 to 1.5 eV": 1.08}, "shares_at_the_fermi_level_percent": {"Mn 3d": 37, "Cr 3d": 36, "Zn 3d": 1, "the rest": 27}, "states_at_the_fermi_level_per_eV_per_atom_of_its_element": {"Cr 3d": 0.73, "Mn 3d": 0.37, "Zn 3d": 0.011}}, "ground_state": {"method": "r²SCAN", "program": "our DFT code", "energy_above_hull_meV_per_atom": 9, "magnetic_order": "ferrimagnetic"}, "notes_on_the_results": {"notes": ["Within 1.5 eV of the Fermi level the density of states, per eV and atom and averaged over about 0.1 eV, is highest (1.62) at +1.25 eV. Within 1.5 eV of the Fermi level it is lowest (0.36) at −0.35 eV."]}, "run_times": {"this_property": ["Our DFT code, r²SCAN single point with density of states (4 atoms, 864 k-points, 5,324-point k-mesh for the density of states, spin-polarised): 27 s on 4 vCPUs (AMD EPYC)."]}}